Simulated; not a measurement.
{"formula": "SiO2", "space_group": "C2/m", "property": "Bader charges", "method": {"name": "r²SCAN, with Bader's analysis of the density", "program": "our DFT code", "known_error": "In our tests on over 100 crystals, our DFT code's and VASP's mean charges of an element differed by 0.01 e in the median, and by about 0.3 e at most, in perchlorates, where our DFT code's match a calculation with all the electrons."}, "notes": ["A Bader charge is not an oxidation state: in a salt it's usually smaller, and in an alloy it also counts how the atoms share the space.", "Our own script averages the atoms' charges, and gives any maximum of the density on a bond between two like atoms of a non-metal or metalloid to those atoms.", "The remaining notes are on the crystal's structure and ground state.", "A real form can lie above another if it is made at high pressure or temperature. DFT can also misrank two forms, as r²SCAN puts rutile above anatase, and hcp Co above bcc.", "The gap in r²SCAN is typically 20 to 30% too narrow, by our tests."], "caution": "The crystal's structure or ground state is in some doubt; see the notes after the results.", "structure": {"cell": {"a": 18.711, "b": 13.549, "c": 7.631, "beta": 101.29}, "sites": [["Si", "8j", 0.0147, 0.1123, 0.8006], ["Si", "8j", 0.1449, 0.1151, 0.3991], ["Si", "8j", 0.1625, 0.2044, 0.7686], ["Si", "8j", 0.246, 0.114, 0.1211], ["O", "4g", 0, 0.1232, 0], ["O", "4i", 0.0401, 0, 0.7704], ["O", "4i", 0.1576, 0, 0.4491], ["O", "4i", 0.2695, 0, 0.1503], ["O", "8j", 0.0589, 0.1379, 0.3404], ["O", "8j", 0.0774, 0.1877, 0.7714], ["O", "8j", 0.1778, 0.1803, 0.5722], ["O", "8j", 0.1827, 0.3184, 0.8162], ["O", "8j", 0.185, 0.1423, 0.2366], ["O", "8j", 0.2123, 0.1328, 0.9125]], "relaxed_in": "r²SCAN", "starting_structure": "a measured one from the Crystallography Open Database"}, "values": {"mean_charges_e": {"Si": 3.37, "O": -1.68}, "mean_basin_volumes_Å3": {"Si": 2.7, "O": 18.4}}, "ground_state": {"method": "r²SCAN", "program": "our DFT code", "energy_above_hull_meV_per_atom": 20, "magnetic_order": "none"}, "notes_on_the_results": {"notes": ["The basins leave out 33% of the cell, where the density is under 0.001 electrons per bohr³.", "The remaining notes are on the crystal's structure and ground state.", "The crystal lies 20 meV per atom above another structure of this formula, a measured one (COD 9005017) in space group P3_221."]}, "run_times": {"this_property": ["Our DFT code, r²SCAN single point with Bader charges (48 atoms, 45 k-points): 41 s on 16 vCPUs (AMD EPYC)."]}}